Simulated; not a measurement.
{"formula": "LiV4OF11", "space_group": "P1", "property": "magnetic ground state among collinear orders", "method": {"name": "r²SCAN+U (U = 1 eV on V)", "program": "dft", "known_error": "On oxides and halides with a U in our tests, it told rightly whether a magnet has a net moment or is an antiferromagnet in 158 of 184, missed measured ordered moments by 0.3 μB on average, and gave an order to 10 of 11 that really have none. Its competing phases and elements may have used any of our builds. Put on one zero, their energies agreed within 0.13 meV per atom in nine of ten, but about one magnetic run in fifty ended in another state."}, "notes": ["The moments are spins alone, and a site's is that within a sphere whose radius is about 0.4 of its atom's shortest bond.", "A label such as V1 counts that element's sites, in the structure's order.", "In our tests on five chlorides and bromides, the gap in r²SCAN with a U was up to 1.5 eV too narrow. We have tested no fluoride, whose gap may be several eV too narrow."], "caution": "Some of these results are doubtful; see the notes after them.", "structure": {"cell": {"a": 5.054, "b": 5.394, "c": 7.434, "alpha": 94.99, "beta": 90.79, "gamma": 90.53}, "sites": [["Li", "1a", 0.0027, 0.0013, -0.004], ["V", "1a", 0.0028, 0.4181, 0.3134], ["V", "1a", 0.001, 0.4383, 0.8095], ["V", "1a", 0.4777, 0.8985, 0.8052], ["V", "1a", 0.5048, 0.9133, 0.3084], ["O", "1a", 0.1888, 0.7219, 0.8609], ["F", "1a", 0.1207, 0.401, 0.5532], ["F", "1a", 0.1858, 0.0911, 0.2331], ["F", "1a", 0.2796, 0.2101, 0.8813], ["F", "1a", 0.3126, 0.5997, 0.2493], ["F", "1a", 0.3841, 0.9215, 0.5509], ["F", "1a", 0.6377, 0.91, 0.0591], ["F", "1a", 0.6796, 0.5912, 0.7371], ["F", "1a", 0.6883, 0.2321, 0.3625], ["F", "1a", 0.8054, 0.1033, 0.7734], ["F", "1a", 0.8165, 0.7372, 0.3719], ["F", "1a", 0.8807, 0.4112, 0.0665]], "relaxed_in": "r²SCAN+U (U = 1 eV on V)", "starting_structure": "a calculated one from the Alexandria database"}, "values": {"magnetic_order": "ferromagnetic", "kind_of_order_is_decided_in_this_method": false, "net_moment_μB_per_formula_unit": 8.0, "magnetisation_T": 0.46, "site_moments_μB": {"V1": 1.54, "V2": 1.46, "V3": 1.49, "V4": 1.55, "O": -0.14}, "list_of_orders": [{"order": "parallel spins", "energy_meV_per_magnetic_atom": 0}, {"order": "spins opposed in none of the V2–V3 pairs at 3.45 Å, none at 3.65 Å, none of the V1–V4 pairs at 3.67 Å, none at 3.69 Å and all of the V3–V4 pairs at 3.74 Å", "energy_meV_per_magnetic_atom": 1.0}, {"order": "spins opposed in none of the V2–V3 pairs at 3.45 Å, all at 3.65 Å, none of the V1–V4 pairs at 3.67 Å, half at 3.69 Å and none of the V3–V4 pairs at 3.74 Å", "energy_meV_per_magnetic_atom": 1.2}, {"order": "spins opposed in all of the V2–V3 pairs at 3.45 Å, all at 3.65 Å, all of the V1–V4 pairs at 3.67 Å, all at 3.69 Å and all of the V3–V4 pairs at 3.74 Å", "energy_meV_per_magnetic_atom": 49}]}, "ground_state": {"method": "r²SCAN+U", "program": "dft", "energy_above_hull_meV_per_atom": 36}, "notes_on_the_results": {"notes": ["By their coarse meshes of k-points, the list's energies can be several meV off.", "The magnetic order is undecided, since the lowest states are too close to rank with confidence. One of them has opposed spins and no net moment, and the values are for another. The pairs that O or F bridges at over 140° are V–O–V at 3.45 Å (145°); and V–F–V at 3.67 to 3.91 Å (141 to 149°).", "This is the lowest state found from 37 collinear starts. The list's distances and energies, per V, are from rougher runs with fewer k-points, on the structure relaxed from parallel spins. With the two compared states relaxed and with the full k-points, the best other state (spins opposed in none of the V2–V3 pairs at 3.45 Å, all at 3.65 Å, none of V1–V4 at 3.67 Å, half at 3.69 Å and none of V3–V4 at 3.74 Å) lies 0.8 meV per V higher. The gap depends on the order: in r²SCAN+U and on the same k-points, another state, with opposed spins and no net moment, has a gap that is 0.07 eV wider. In the rougher runs, an opposed order at +2.1 meV per V has a gap in r²SCAN+U that is 0.17 eV wider than parallel spins'. The list leaves out further states, from +2.1 up.", "The electrons with a U may settle in several states, and this is the lowest that a search found in this cell."]}}